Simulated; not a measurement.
{"formula": "CaRhPd2Ga4", "space_group": "R-3m", "property": "plasma frequency and Fermi velocity", "method": {"name": "r²SCAN", "program": "The DFT code and BoltzTraP2 26.3.1", "known_error": "In our tests on 28 metals, its plasma frequencies missed the measured ones by 13% in the median and were mostly too high, most of all in the magnets Fe and FeSn, at 1.7 and 2.6 times the measured."}, "notes": ["BoltzTraP2 interpolated the bands from 169 irreducible k-points. The sums over the Fermi surface are at 300 K, without spin–orbit coupling. The plasma frequency is Drude's, unscreened. All electrons are taken to have one mean free path λ, which isn't calculated. Correlations that make electrons heavier are left out."], "values": {"plasma_frequency_eV": 4.92, "rms_fermi_velocity_1e5_m_per_s": 6.09, "resistivity_times_mean_free_path_1e-16_ohm_m2": 13.5, "lowest_plasma_frequency_eV": 3.03, "highest_plasma_frequency_eV": 5.63, "resistivity_times_mean_free_path_along_best_axis_1e-16_ohm_m2": 10.8, "resistivity_times_mean_free_path_along_worst_axis_1e-16_ohm_m2": 26.5}, "structure": {"cell": {"a": 4.221, "c": 27.218}, "sites": [["Ca", "3a", 0, 0, 0], ["Rh", "3b", 0, 0, 0.5], ["Pd", "6c", 0, 0, 0.233], ["Ga", "6c", 0, 0, 0.134], ["Ga", "6c", 0, 0, 0.4034]], "relaxed_in": "r²SCAN", "starting_structure": "a calculated one from the Alexandria database"}, "ground_state": {"method": "r²SCAN", "program": "dft", "energy_above_hull_meV_per_atom": 89, "magnetic_order": "none"}, "notes_on_the_results": {"notes": ["The plasma frequency is 5.63 eV in the ab plane and 3.03 along c, with a root mean square of 4.92. On their own k-mesh, these sums have 0.44 states per eV and atom at the Fermi level.", "The resistivity times λ is 10.8 × 10⁻¹⁶ Ω m² in the ab plane and 26.5 along c, with a harmonic mean of 13.5."]}, "run_times": {"this_property": ["r²SCAN single point with band energies (8 atoms, 392 k-points, bands at 66 k-points): 11 s on 4 vCPUs (AMD EPYC).", "r²SCAN single point with band energies, 2 runs (8 atoms, 392 k-points): 10 s (bands at 169 k-points) and 12 s (bands at 320 k-points) on 16 vCPUs (AMD EPYC).", "BoltzTraP2, band interpolation and Boltzmann transport, 2 runs (8 atoms, 5 bands): 8 s (169 irreducible k-points) and 9 s (66 irreducible k-points) on 4 vCPUs (AMD EPYC).", "Together these used 7.7 vCPU-minutes."]}}